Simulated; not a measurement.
{"formula": "MnTa2S6", "space_group": "C2/m", "property": "one free layer's structure and bands, and the energy to peel it off the crystal", "method": {"name": "r²SCAN+rVV10, with HSE06 for the gap that is marked so", "program": "dft", "known_error": "Layers with moments or a Hubbard U are all but untested against measurement, and in our tests of r²SCAN+rVV10 on others its exfoliation energies lay within the wide scatter of measurements for three crystals and 35% under the one measurement for a fourth, the gaps of 11 monolayers were on average a fifth narrower than tunnelling spectra give on a substrate (which itself narrows them), and the ionisation energies of three dichalcogenides were within 0.15 eV of the usual values on a substrate, so that with the narrow gaps their affinities came out 0.4 to 0.6 eV too large, while wide-gap BN's ionisation energy was 1.5 eV too small. Those tests were all without HSE06."}, "notes": ["The gap is called direct or indirect in the zone of the layer's magnetic cell.", "Here k is in the reciprocal vectors of the layer's cell.", "The layer's other figures leave out spin–orbit coupling.", "The free layer keeps the order of spins that it has within the crystal, and no other was tried.", "The shortest contact between the crystal's layers is S–S.", "The layer was relaxed with about 14 Å of vacuum between its images, keeping its symmetry, and wasn't tested for distortions or unstable vibrations. Its cell is converged to about 0.3% by its stress, with any steps made between relaxations in fixed cells.", "The space group and the ground state are the bulk crystal's, as are the sizes of the errors in the later notes, though their warnings about the method hold for the layer too.", "The remaining notes are on the crystal's structure and ground state.", "r²SCAN+rVV10 can choose the wrong magnetic order, or give one to a crystal that really has none."], "caution": "Some of these results are doubtful; see the notes after them.", "values": {"exfoliation_energy_meV_per_Å2": 21.1, "exfoliation_energy_meV_per_atom": 69, "layer_band_gap_eV": 0.28, "layer_gap_is_direct": null, "layer_least_direct_gap_eV": 0.33, "layer_least_direct_gap_at": "a point near k = (0.14, 0.24)", "layer_band_gap_hse06_eV": 0.57, "layer_band_gap_with_spin_orbit_eV": 0.28, "layer_ionisation_energy_eV": 5.85, "layer_electron_affinity_eV": 5.57, "layer_magnetic_order": "antiferromagnetic", "layer_thickness_between_outermost_nuclei_Å": 3.62, "layer_strain_when_freed_percent": {"least": -0.3, "greatest": 0.0}, "layer_spacing_in_the_crystal_Å": 5.96, "shortest_contact_between_layers_Å": 3.42}, "structure": {"free_layer": {"layer_group_in_its_standard_setting": "c2/m11", "cell": {"a": 9.086, "b": 13.151, "gamma": 100.43}, "columns": ["element", "x", "y", "height_Å", "moment_within_its_sphere_μB"], "atoms": [["Mn", 0.0, 0.0, 0.0, 3.12], ["Mn", 0.0, 0.25, 0.0, 3.12], ["Mn", 0.0, 0.5, 0.0, -3.12], ["Mn", 0.0, 0.75, 0.0, -3.12], ["Ta", 0.2982, 0.1623, -0.428, 0.02], ["Ta", 0.2982, 0.4123, -0.428, 0.0], ["Ta", 0.2982, 0.6623, -0.428, -0.02], ["Ta", 0.2982, 0.9123, -0.428, 0.0], ["Ta", 0.7018, 0.0877, 0.428, 0.02], ["Ta", 0.7018, 0.3377, 0.428, 0.0], ["Ta", 0.7018, 0.5877, 0.428, -0.02], ["Ta", 0.7018, 0.8377, 0.428, 0.0], ["S", 0.1557, 0.0195, -1.808, -0.03], ["S", 0.1557, 0.2695, -1.808, -0.03], ["S", 0.1557, 0.5195, -1.808, 0.03], ["S", 0.1557, 0.7695, -1.808, 0.03], ["S", 0.7893, 0.2237, -1.287, -0.03], ["S", 0.7893, 0.4737, -1.287, 0.03], ["S", 0.7893, 0.7237, -1.287, 0.03], ["S", 0.7893, 0.9737, -1.287, -0.03], ["S", 0.4825, 0.0603, -1.282, 0.0], ["S", 0.4825, 0.3103, -1.282, 0.0], ["S", 0.4825, 0.5603, -1.282, 0.0], ["S", 0.4825, 0.8103, -1.282, 0.0], ["S", 0.5175, 0.1897, 1.282, 0.0], ["S", 0.5175, 0.4397, 1.282, 0.0], ["S", 0.5175, 0.6897, 1.282, 0.0], ["S", 0.5175, 0.9397, 1.282, 0.0], ["S", 0.2107, 0.0263, 1.287, -0.03], ["S", 0.2107, 0.2763, 1.287, -0.03], ["S", 0.2107, 0.5263, 1.287, 0.03], ["S", 0.2107, 0.7763, 1.287, 0.03], ["S", 0.8443, 0.2305, 1.808, -0.03], ["S", 0.8443, 0.4805, 1.808, 0.03], ["S", 0.8443, 0.7305, 1.808, 0.03], ["S", 0.8443, 0.9805, 1.808, -0.03]], "relaxed_in": "r²SCAN+rVV10"}, "bulk_crystal": {"cell": {"a": 12.085, "b": 3.288, "c": 9.954, "beta": 117.39}, "sites": [["Mn", "2a", 0, 0, 0], ["Ta", "4i", 0.3195, 0, 0.7088], ["S", "4i", 0.0086, 0, 0.2345], ["S", "4i", 0.2123, 0, 0.124], ["S", "4i", 0.3371, 0, 0.4584]], "relaxed_in": "r²SCAN+rVV10", "starting_structure": "a calculated one from the Alexandria database"}}, "ground_state": {"method": "r²SCAN+rVV10", "program": "dft", "energy_above_hull_meV_per_atom": 48, "magnetic_order": "antiferromagnetic"}, "notes_on_the_results": {"notes": ["The layer's gap comes out indirect, with its valence top at a point near k = (0.17, 0.39) and its conduction bottom at Γ, but by under 0.1 eV, too little for the method to settle.", "In HSE06, by the DFT code, at the same positions and without spin–orbit coupling, the layer's gap is 0.57 eV. The crystal's gap in HSE06 is 0.51 eV.", "In the DFT code's r²SCAN+rVV10, the layer's gap is 0.28 eV with spin–orbit coupling and 0.28 eV without. The gaps alone don't show whether it has inverted the bands. The edges weren't searched for, so the gap with it may be narrower. The run with the coupling was started with the spins along the layer's normal.", "The cell given is the layer's magnetic one, with 4 times the area of its chemical cell.", "The remaining notes are on the crystal's structure and ground state.", "Another structure of this formula, one from Alexandria in space group C2/m too but with its atoms arranged differently, lies 15 meV per atom below the crystal.", "A non-collinear magnetic order, of which none was calculated, is likely to be lower.", "The ground state's band edges weren't searched for again with spin–orbit coupling, so its gap with that may be too wide.", "Calculated moments can open a gap as narrow as this crystal's in one that is really a metal, as r²SCAN's do in TaSe₂, though a real gap may also be wider."]}, "run_times": {"this_property": ["r²SCAN+rVV10 single point, 13 runs (36 atoms, spin-polarised): from 27 s (12 k-points, cell with vacuum) to 59 s (84 k-points) on 16 vCPUs (AMD EPYC), summing to 10 min.", "r²SCAN+rVV10 relaxation in a fixed cell, 5 runs (36 atoms, 12 k-points, spin-polarised, cell with vacuum): from 34 s (5 steps) to 57 s (6 steps) on 16 vCPUs (AMD EPYC), summing to 3.7 min.", "r²SCAN+rVV10 single point with band energies, 7 runs (36 atoms, spin-polarised, cell with vacuum): from 70 s (12 k-points, bands at 15 k-points) to 4.4 min (12 k-points, bands at 91 k-points) on 16 vCPUs (AMD EPYC), summing to 18 min.", "HSE06 single point with band energies, 9 runs (36 atoms, spin-polarised): from 63 s (12 k-points, bands at 3 k-points) to 7.8 min (4 k-points, bands at 20 k-points, cell with vacuum) on 32 vCPUs, summing to 23 min.", "PBEsol+U single point, 4 runs (36 atoms, spin-polarised): from 14 s (4 k-points) to 35 s (2 k-points, cell with vacuum) on 4 vCPUs (AMD EPYC), summing to 92 s.", "PBEsol+U search for the lowest filling of the orbitals, 2 runs (36 atoms, spin-polarised, light settings): 63 s (4 k-points) and 91 s (2 k-points, cell with vacuum) on 4 vCPUs (AMD EPYC).", "r²SCAN+rVV10+SOC single point with band energies (36 atoms, 8 k-points, bands at 17 k-points, cell with vacuum): 2.7 min on 16 vCPUs (AMD EPYC).", "Together these used 22 vCPU-hours."]}}